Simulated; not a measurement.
{"formula": "Y3ZnGa12", "space_group": "P4/mmm", "property": "optical response and colour of a metal", "method": {"name": "r²SCAN", "program": "dft", "known_error": "In our tests on 21 metals, its reflectance near 633 nm missed the measured one by 4 percentage points in the median, but by 19 to 28 in copper, TiN and AuAl₂, and in an earlier test by 38 in VN."}, "notes": ["The spectrum is that of independent particles, without local fields or spin–orbit coupling. The free electrons' damping isn't calculated, but taken as 0.1 eV. The transitions between bands are smeared by 0.1 eV, and their lifetimes, which would smooth peaks and dips, are left out.", "A reflectance is a flat surface's at normal incidence, and the colour is that of its mirror reflection in daylight. They and ε are means over polarisations. The film is free-standing and has that mean ε, and the sunlight is AM1.5G. The sphere is far smaller than the wavelength, and a value for a range is a mean over photon energy.", "The lowest plasmon is taken as the first energy at which ε₁ rises through zero with an ε₂ under 2, or under 5 if that zero is sharp. The strongest peak of energy loss can lie far higher. Over 8 eV ε₁ often grazes zero, so the plasmon can be many eV wide, and another zero could have counted. Its energy hasn't been tested against measurement."], "values": {"unscreened_plasma_energy_of_free_electrons_eV": 5.44, "least_unscreened_plasma_energy_over_polarisations_eV": 3.91, "polarisation_of_plasmon_and_onset": "across c", "lowest_plasmon_eV": 14.1, "interband_onset_eV": null, "reflectance_percent": {"450 nm": 75, "550 nm": 76, "633 nm": 76, "650 nm": 76}, "permittivity_at_633_nm": {"ε1": -25, "ε2": 36}, "interband_ε2": {"0.5 eV": 87, "0.75 eV": 75, "1 eV": 84, "1.25 eV": 72, "1.5 eV": 53, "2 eV": 34, "3 eV": 14, "5 eV": 5.1}, "plasmonic_quality_−ε1/ε2_at_633_nm": 0.69, "colour_CIELAB": {"L*": 90, "a*": 0, "b*": 0, "C*": 0}, "sunlight_absorbed_by_an_opaque_piece_percent": 23, "daylight_through_a_10_nm_film_percent": 11, "width_of_hyperbolic_range_eV": 0.0, "absorption_of_a_small_sphere_in_water_um2_per_um3": {"400 to 700 nm": 7.7, "700 to 1350 nm": 2.1}, "mean_interband_ε2_from_800_to_2500_nm": 73}, "structure": {"cell": {"a": 4.215, "c": 16.796}, "sites": [["Y", "1a", 0, 0, 0], ["Y", "2g", 0, 0, 0.2595], ["Zn", "1b", 0, 0, 0.5], ["Ga", "1c", 0.5, 0.5, 0], ["Ga", "1d", 0.5, 0.5, 0.5], ["Ga", "2h", 0.5, 0.5, 0.2407], ["Ga", "4i", 0, 0.5, 0.1286], ["Ga", "4i", 0, 0.5, 0.3914]], "relaxed_in": "r²SCAN", "starting_structure": "a calculated one from the Alexandria database"}, "ground_state": {"method": "r²SCAN", "program": "dft", "energy_above_hull_meV_per_atom": 95, "magnetic_order": "none"}, "notes_on_the_results": {"notes": ["The free electrons' plasma energy is 5.44 eV (6.1 across c and 3.9 along c). The plasmon is given for light polarised across c, where the crystal conducts best. With the transitions between bands, the lowest plasmon lies at 14.10 eV, where that polarisation's ε₁ rises through zero and ε₂, with the free electrons' part, is 0.14.", "For light polarised across c, the ε₂ of the transitions between bands is already over 1 at 0.3 eV, the lowest energy that is looked at, so no onset is given. A clear window, in which it stays under 1 just above the plasmon, is looked for only where the plasmon lies under 5 eV.", "The absorption of a small sphere of it in water has no strong, clear peak between 0.5 and 5 eV, but rises to 78 μm² per μm³ by 5 eV. The sphere's plasmon needs ε₁ near −3.5 and a small ε₂.", "From 0.54 eV to 1.09 eV, ε₁ is negative for one polarisation and positive for another. But to count as hyperbolic it has to be larger in size than ε₂ in both, and no such range is 0.05 eV wide. Within that stretch it comes nearest at 0.68 eV, where ε is −65 + 79i across c and 44 + 81i along c."]}, "run_times": {"this_property": ["r²SCAN single point with independent-particle optics (16 atoms, 200 k-points, 204 bands, k·p interpolation between the k-points): 2.4 min on 4 vCPUs (AMD EPYC)."]}}